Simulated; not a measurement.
{"formula": "Y3Os8B6", "space_group": "Fmmm", "property": "plasma frequency and Fermi velocity", "method": {"name": "r²SCAN", "program": "The DFT code and BoltzTraP2 26.3.1", "known_error": "In our tests on 28 metals, its plasma frequencies missed the measured ones by 13% in the median and were mostly too high, most of all in the magnets Fe and FeSn, at 1.7 and 2.6 times the measured."}, "notes": ["BoltzTraP2 interpolated the bands from 1151 irreducible k-points. The sums over the Fermi surface are at 300 K, without spin–orbit coupling. The plasma frequency is Drude's, unscreened. All electrons are taken to have one mean free path λ, which isn't calculated. Correlations that make electrons heavier are left out."], "structure": {"cell": {"a": 5.497, "b": 9.509, "c": 17.643}, "sites": [["Y", "4a", 0, 0, 0], ["Y", "8i", 0, 0, 0.179], ["Os", "8f", 0.25, 0.25, 0.25], ["Os", "8i", 0, 0, 0.4202], ["Os", "16j", 0.25, 0.25, 0.09], ["B", "8h", 0, 0.318, 0], ["B", "16m", 0, 0.1509, 0.3252]], "relaxed_in": "r²SCAN", "starting_structure": "a calculated one from the Materials Project"}, "values": {"plasma_frequency_eV": 2.97, "rms_fermi_velocity_1e5_m_per_s": 2.68, "resistivity_times_mean_free_path_1e-16_ohm_m2": 16.2, "lowest_plasma_frequency_eV": 2.67, "highest_plasma_frequency_eV": 3.13, "resistivity_times_mean_free_path_along_best_axis_1e-16_ohm_m2": 15.3, "resistivity_times_mean_free_path_along_worst_axis_1e-16_ohm_m2": 18.4}, "ground_state": {"method": "r²SCAN", "program": "dft", "energy_above_hull_meV_per_atom": 60, "magnetic_order": "none"}, "notes_on_the_results": {"notes": ["The plasma frequency is 3.13 eV along c, 3.11 along a and 2.67 along b, with a root mean square of 2.97. On their own k-mesh, these sums have 0.64 states per eV and atom at the Fermi level.", "The resistivity times λ is 15.3 × 10⁻¹⁶ Ω m² along a, 15.4 along c and 18.4 along b, with a harmonic mean of 16.2."]}, "run_times": {"this_property": ["r²SCAN single point with band energies, 8 runs (17 atoms, 192 k-points): from 12 s (bands at 72 k-points) to 38 s (bands at 575 k-points) on 16 vCPUs (AMD EPYC), summing to 3.1 min.", "BoltzTraP2, band interpolation and Boltzmann transport, 4 runs (17 atoms, 10 bands): from 4 s (72 irreducible k-points) to 12 s (1,151 irreducible k-points) on 4 vCPUs (AMD EPYC), summing to 28 s.", "Together these used 51 vCPU-minutes."]}}